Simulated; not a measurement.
{"formula": "Ag3Ga3Sn", "space_group": "P6_3/mmc", "property": "electric field gradients and quadrupole couplings", "method": {"name": "r²SCAN", "program": "dft", "known_error": "In our tests on 74 crystals, 83 quadrupole couplings of various elements lay typically 10% from the measured ones, and within 25% four times in five, though small ones can be far off."}, "notes": ["The gradients are for atoms at rest. Vzz is the tensor's principal value of largest size. A coupling is the size of eQVzz/h, for the isotope's tabulated quadrupole moment Q (Stone, IAEA, INDC(NDS)-0833, 2021).", "Spin–orbit coupling is left out, which can move the gradients at and beside Sn. In our tests it moved some heavy elements' by next to nothing, and Bi's in Bi₂Se₃ by over half.", "The remaining notes are on the crystal's structure and ground state.", "r²SCAN puts grey tin, the reference for Sn, about 0.1 eV per atom too far below white tin, the metal (against the real difference in Mehl et al., arXiv:2010.07168). So a metal's formation energy can be about 0.1 eV too high for each Sn atom, as our fit to measured intermetallics also finds, with a wide scatter. That changes its energy above the hull only where elemental Sn is a competing phase."], "caution": "Some of these results are doubtful; see the notes after them.", "structure": {"cell": {"a": 8.121, "c": 4.828}, "sites": [["Ag", "6h", 0.5469, 0.0938, 0.25], ["Ga", "6h", 0.8876, 0.7752, 0.25], ["Sn", "2c", "1/3", "2/3", 0.25]], "relaxed_in": "r²SCAN", "starting_structure": "a calculated one from the Alexandria database"}, "values": {"sites": {"Ag": {"Vzz_1e21_V_per_m2": 1.69, "asymmetry": 0.75}, "Ga": {"Vzz_1e21_V_per_m2": -4.15, "asymmetry": 0.5, "Vzz_axis": "at right angles to c", "isotope": "69Ga", "quadrupole_coupling_size_MHz": 17.1, "highest_NQR_line_MHz": 8.92}, "Sn": {"Vzz_1e21_V_per_m2": -3.7, "asymmetry": 0.0}}}, "ground_state": {"method": "r²SCAN", "program": "dft", "energy_above_hull_meV_per_atom": 120, "magnetic_order": "none"}, "notes_on_the_results": {"notes": ["At Ga, a coarser mesh of k-points changes the gradient by 14%.", "By Löwdin's projections, Ga's p orbital along the axis of Vzz holds 0.74 electrons, and the two across it 0.63 each on average. These counts move charge from anions to cations, so they compare only between sites with like neighbours, and to about 0.03 electron. In our tests an imbalance of under 0.2 electron followed the gradient poorly.", "At Ag and Sn, a coarser mesh of k-points may change the gradient by up to a quarter, or by 0.04 × 10²¹ V/m² where it is small."]}, "run_times": {"this_property": ["r²SCAN single point with electric field gradients (14 atoms, 832 k-points): 19 s on 16 vCPUs (Intel Xeon).", "r²SCAN single point with electric field gradients (14 atoms, 360 k-points): 29 s on 4 vCPUs (Intel Xeon).", "r²SCAN single point (14 atoms, 396 k-points): 68 s on 4 vCPUs (Intel Xeon).", "Together these used 12 vCPU-minutes."]}}